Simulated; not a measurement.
{"formula": "C14H12CoN4O5", "space_group": "C2/m", "property": "relaxed structure and formation energy", "method": {"name": "r²SCAN+rVV10", "program": "dft", "known_error": "On molecular and organic crystals with hydrogen in our tests, none with a Hubbard U, it put 14 formation energies 0.1 eV per atom below their measured enthalpies, and made volumes 5% too small, on average. Its competing phases and elements may have used any of our builds. Put on one zero, their energies agreed within 0.13 meV per atom in nine of ten, but about one magnetic run in fifty ended in another state."}, "notes": ["The hull is built from a list of measured and predicted phases of these elements, in the same method. Most of those were relaxed by a learned potential and then loosely by DFT, which in a few left the potential's cell as it was.", "In our tests the cohesive energies of 22 transition metals missed by 0.4 eV per atom on average, and a compound carries its elements' errors in proportion.", "The formation energy leaves out zero-point energy, which matters with so much hydrogen.", "An organic compound can lie far above the hull and still keep, since its bonds change only over high barriers.", "The groups are judged by their atoms' distances, and leave out bonds to metals.", "A label such as C1 counts that element's sites, in the structure's order.", "The formation energy is relative to ferromagnetic fcc Co (lower in r²SCAN+rVV10 than its usual form), graphite, O₂ molecules, N₂ molecules and H₂ molecules.", "Our list of phases has no other structure of this formula, so none was compared.", "r²SCAN makes azides too stable beside N₂. In our tests without dispersion, 11 metal azides all came out below their measured formation enthalpies (Gray and Waddington, 1956, Proc. R. Soc. Lond. A 235, 106), by 0.5 to 1.1 eV for each N₃ group. So an azide can seem stable though the real one would release energy by giving off N₂.", "Without a U, the gap in r²SCAN+rVV10 of a compound with moments on an open d shell can be several times too narrow.", "r²SCAN+rVV10 can choose the wrong magnetic order, or give one to a crystal that really has none."], "caution": "Some of these results are doubtful; see the notes after them.", "structure": {"cell": {"a": 26.124, "b": 7.227, "c": 7.58, "beta": 97.69}, "sites": [["Co", "4e", 0.25, 0.25, 0], ["C", "4i", 0.0069, 0, 0.2586], ["C", "4i", 0.0625, 0, 0.3251], ["C", "4i", 0.0978, 0, 0.8913], ["C", "4i", 0.1533, 0, 0.9747], ["C", "4i", 0.2254, 0, 0.4657], ["C", "4i", 0.2383, 0, 0.6689], ["C", "8j", 0.0202, 0.1661, 0.778], ["C", "8j", 0.0717, 0.1664, 0.8514], ["C", "8j", 0.0907, 0.1649, 0.3542], ["C", "8j", 0.1433, 0.1617, 0.4002], ["O", "4i", 0.3668, 0, 0.8516], ["O", "8j", 0.1746, 0.1557, 1.0071], ["O", "8j", 0.2421, 0.1558, 0.7419], ["N", "4i", 0.1691, 0, 0.4201], ["N", "4i", 0.2818, 0, 0.0958], ["N", "4i", 0.3164, 0, 0.2173], ["N", "4i", 0.3493, 0, 0.3347], ["H", "8j", 0.001, 0.2978, 0.7517], ["H", "8j", 0.0732, 0.2998, 0.3353], ["H", "8j", 0.0918, 0.2962, 0.8795], ["H", "8j", 0.1495, 0.3939, 0.1005], ["H", "8j", 0.166, 0.2866, 0.4184], ["H", "8j", 0.2401, 0.1235, 0.4074]], "relaxed_in": "r²SCAN+rVV10", "before_relaxation": {"source": "a measured one from the Crystallography Open Database", "space_group": "C2/m", "cell": {"a": 26.94, "b": 7.318, "c": 7.754, "beta": 100.82}, "sites": [["Co", "4e", 0.25, 0.25, 0], ["C", "4i", 0.0063, 0, 0.2616], ["C", "4i", 0.0614, 0, 0.3242], ["C", "4i", 0.0988, 0, 0.8849], ["C", "4i", 0.1543, 0, 0.9571], ["C", "4i", 0.224, 0, 0.4712], ["C", "4i", 0.2383, 0, 0.6673], ["C", "8j", 0.0208, 0.16, 0.7715], ["C", "8j", 0.072, 0.1585, 0.8414], ["C", "8j", 0.0898, 0.1579, 0.3556], ["C", "8j", 0.1419, 0.1553, 0.4], ["O", "4i", 0.3665, 0, 0.86], ["O", "8j", 0.1757, 0.1524, 0.9935], ["O", "8j", 0.2448, 0.1553, 0.7419], ["N", "4i", 0.1672, 0, 0.4262], ["N", "4i", 0.2809, 0, 0.0963], ["N", "4i", 0.315, 0, 0.2278], ["N", "4i", 0.3499, 0, 0.3498], ["H", "8j", 0.0043, 0.2712, 0.7465], ["H", "8j", 0.0732, 0.2699, 0.3465], ["H", "8j", 0.089, 0.2694, 0.8596], ["H", "8j", 0.1472, 0.4053, 0.111], ["H", "8j", 0.1596, 0.2652, 0.4117], ["H", "8j", 0.2389, 0.118, 0.411]]}}, "values": {"formation_energy_eV_per_atom": -0.272, "energy_above_hull_meV_per_atom": 243, "cohesive_energy_eV_per_atom": 5.12, "band_gap_eV": 0.68, "gap_is_direct": true, "least_direct_gap_eV": 0.68, "density_g_per_cm3": 1.76, "volume_Å3_per_atom": 9.85, "magnetic_order": "ferromagnetic", "kind_of_order_is_decided_in_this_method": false, "net_moment_μB_per_formula_unit": 3.0, "covalent_groups_of_non_metals_per_formula_unit": {"C14H10NO4": 1, "H2O": 1, "N3": 1}, "dimensions_of_bonding": 2, "is_polar": false, "nearest_neighbours_Å": {"O–H": 0.97, "C–H": 1.08, "N–N": 1.15, "C–O": 1.25, "C–N": 1.35, "C–C": 1.37, "Co–O": 2.06}, "neighbours": {"Co": "4 O (2 at 2.06 and 2 at 2.09 Å) and 2 N at 2.08 Å [CoO₄N₂ octahedron, angles 87 to 93°]", "C1, C2 and C3": "3 C at 1.40 to 1.50 Å", "C4 and C6": "2 O at 1.25 to 1.26 Å (126 to 128° apart) and 1 C at 1.50 to 1.53 Å", "C5": "2 H at 1.09 Å (110° apart), 1 N at 1.47 Å and 1 C at 1.53 Å (N–C–C 108°)", "C7, C8 and C9": "1 H at 1.08 Å and 2 C at 1.37 to 1.40 Å (C–C–C 120 to 121°)", "C10": "1 H at 1.08 Å, 1 N at 1.35 Å and 1 C at 1.37 Å (N–C–C 121°)", "O1": "2 H at 0.97 Å (104° apart)", "O2 and O3": "1 C at 1.25 to 1.26 Å and 1 Co at 2.06 to 2.09 Å (C–O–Co 132 to 135°)", "N1": "3 C (2 at 1.35 and 1 at 1.47 Å)", "N2": "1 N at 1.20 Å and 2 Co at 2.08 Å", "N3": "2 N at 1.15 and 1.20 Å (180° apart)", "N4": "1 N at 1.15 Å", "H1, H2, H3, H5 and H6": "1 C at 1.08 to 1.09 Å", "H4": "1 O at 0.97 Å, facing 1 O at 2.00 Å (O–H···O 172°)"}, "shortest_distances_of_other_pairs_Å": {"Co–Co": 3.61}, "lowest_mixture_of_other_formulas": [{"formula": "NH4CH2O2N", "space_group": "Ibam", "share_of_atoms": 0.611, "formation_energy_eV_per_atom": -0.731, "structure_is_from": "the Materials Project"}, {"formula": "C", "share_of_atoms": 0.333}, {"formula": "Co3O4", "space_group": "Fd-3m", "share_of_atoms": 0.049, "formation_energy_eV_per_atom": -1.409, "structure_is_from": "the Materials Project"}, {"formula": "Co", "share_of_atoms": 0.007}], "energy_above_that_mixture_meV_per_atom": 243}, "measured": ["Measured at an unlisted temperature: a = 26.940 Å, b = 7.318 Å, c = 7.754 Å and β = 100.82° (Chem.Commun., 2011; COD 7105940). The relaxed volume is 5.5% smaller. In the measured cell, the relaxed fractional coordinates put every atom but H within 0.15 Å of its measured place, and every H within 0.26 Å. A measured place of H is often rough, above all where it was found with X-rays, which hardly see H and put it too near the atom that it is bonded to. One C atom's nearest C in the measured crystal lies at 1.50 Å, and in the relaxed one those two lie 1.53 Å apart. Either the calculation or the measurement may be at fault, since published coordinates are often much less sure than the cell."], "notes_on_the_results": {"notes": ["DFT reaches this structure both by itself and after a learned potential has taken the relaxation's first steps. No distortion of lower symmetry was looked for, except any that an order of spins or orbitals brings, so the crystal may be unstable against one.", "Another state ties with parallel spins, which are shown by convention.", "Its volume ends 6% smaller than in the measured structure from which it began. The calculation leaves out thermal and zero-point expansion.", "Through its 4 O and 2 N, Co shares corners with 2 Co (Co–N–Co 121°). That count leaves out C.", "The strongest bonds, judged by their lengths, form layers and separate H₂O groups, and the shortest contact between those is O–H at 2.00 Å. Between atoms other than H it is O–O at 2.97 Å.", "The magnetic order is undecided, since the lowest states are too close to rank with confidence.", "The band gap is direct, at Γ. Both edges of the gap belong to the minority spin."]}, "run_times": {"relaxation_and_ground_state": ["The learned potential PET-OMat, first guess at the structure, which DFT may not use (72 atoms): 33 s on 4 vCPUs (AMD EPYC).", "r²SCAN+rVV10 single point, 20 runs: from 11 s (72 atoms, 25 k-points, light settings) to 95 s (144 atoms, 24 k-points, spin-polarised, light settings) on 16 vCPUs (AMD EPYC), summing to 11 min.", "r²SCAN+rVV10 relaxation, 6 runs (spin-polarised): from 31 s (72 atoms, 35 k-points, 2 steps) to 3.8 min (72 atoms, 30 k-points, 20 steps) on 16 vCPUs (AMD EPYC), summing to 8.3 min.", "r²SCAN+rVV10 single point with band energies, 2 runs (72 atoms, 64 k-points, spin-polarised): 57 s (bands at 12 k-points) and 83 s (bands at 77 k-points) on 16 vCPUs (AMD EPYC).", "Together these used 5.9 vCPU-hours."]}}